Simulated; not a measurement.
{"formula": "MgTi5Co6", "space_group": "Immm", "property": "relaxed structure and formation energy", "method": {"name": "r²SCAN", "program": "dft", "known_error": "On magnetic metals in our tests, it missed measured formation enthalpies by 0.08 eV per atom and volumes by 2% on average. Its competing phases and elements may have used any of our builds. Put on one zero, their energies agreed within 0.13 meV per atom in nine of ten, but about one magnetic run in fifty ended in another state."}, "notes": ["A learned potential took the relaxation's first steps, and DFT finished it. No distortion of lower symmetry was looked for, except any that an order of spins or orbitals brings, so the crystal may be unstable against one.", "The hull is built from a list of measured and predicted phases of these elements, in the same method. Most of those were relaxed by a learned potential and then loosely by DFT, which in a few left the potential's cell as it was.", "In our tests the cohesive energies of 22 transition metals missed by 0.4 eV per atom on average, and a compound carries its elements' errors in proportion.", "The states at the Fermi level are averaged over about 0.1 eV.", "A label such as Ti1 counts that element's sites, in the structure's order.", "The formation energy is relative to hcp Mg, ω-Ti (lower in r²SCAN than its usual form) and ferromagnetic fcc Co (lower in r²SCAN than its usual form).", "Our list of phases has no other structure of this formula, so none was compared.", "r²SCAN puts the magnetic metals Cr, Fe and Co too low in energy beside many of their compounds, so one that has been made can seem unstable, most of all where that element is among its competing phases. In our tests, the formation energies of CoSb, Co₂P, Zr₂Co, HfCo₂, FeGe, FeSi and Cr₃Si lay about 0.1 to 0.2 eV per atom above measured ones, but those of Pt's alloys with Cr or Fe (CrPt₃, FePt, FePt₃ and Fe₃Pt) lay about as far below.", "r²SCAN can give a metal moments that are too large, or that the real one lacks, and can choose the wrong order."], "structure": {"cell": {"a": 4.222, "b": 5.98, "c": 12.658}, "sites": [["Mg", "2a", 0, 0, 0], ["Ti", "2d", 0.5, 0, 0.5], ["Ti", "4i", 0, 0, 0.3327], ["Ti", "4j", 0.5, 0, 0.1626], ["Co", "4h", 0, 0.2355, 0.5], ["Co", "8l", 0, 0.2575, 0.1721]], "relaxed_in": "r²SCAN", "before_relaxation": {"source": "a calculated one from the Alexandria database", "space_group": "Immm", "cell": {"a": 4.215, "b": 5.974, "c": 12.628}, "sites": [["Mg", "2a", 0, 0, 0], ["Ti", "2d", 0.5, 0, 0.5], ["Ti", "4i", 0, 0, 0.3328], ["Ti", "4j", 0.5, 0, 0.1625], ["Co", "4h", 0, 0.2342, 0.5], ["Co", "8l", 0, 0.2582, 0.1729]]}}, "values": {"formation_energy_eV_per_atom": -0.345, "energy_above_hull_meV_per_atom": 0, "cohesive_energy_eV_per_atom": 4.8, "band_gap_eV": 0.0, "states_at_fermi_level_per_eV_per_atom": 0.35, "unenhanced_sommerfeld_coefficient_mJ_per_K2_per_mol_of_atoms": 0.82, "density_g_per_cm3": 6.41, "volume_Å3_per_atom": 13.32, "magnetic_order": "ferromagnetic", "kind_of_order_is_decided_in_this_method": true, "net_moment_μB_per_formula_unit": 3.99, "dimensions_of_bonding": 3, "is_polar": false, "nearest_neighbours_Å": {"Ti–Co": 2.54, "Mg–Co": 2.64}, "neighbours": {"Mg": "8 Co (4 at 2.64 and 4 at 2.67 Å) and 6 Ti (4 at 2.95 and 2 at 2.99 Å)", "Ti1": "8 Co (4 at 2.54 and 4 at 2.62 Å), 2 Mg at 2.99 Å and 4 Ti at 2.99 Å", "Ti2": "8 Co (2 at 2.54, 2 at 2.55 and 4 at 2.56 Å) and 6 Ti (4 at 2.99 and 2 at 3.01 Å)", "Ti3": "8 Co (2 at 2.55, 2 at 2.60 and 4 at 2.62 Å), 2 Mg at 2.95 Å and 4 Ti (2 at 2.99 and 2 at 3.01 Å)", "Co1": "6 Ti (4 at 2.54 and 2 at 2.60 Å), 2 Mg at 2.64 Å and 5 Co (1 at 2.82 and 4 at 3.03 Å)", "Co2": "7 Ti (2 at 2.55, 2 at 2.56 and 3 at 2.62 Å), 1 Mg at 2.67 Å and 6 Co at 2.89 to 3.08 Å"}, "lowest_mixture_of_other_formulas": [{"formula": "TiCo", "space_group": "Pm-3m", "share_of_atoms": 0.833, "formation_energy_eV_per_atom": -0.408, "structure_is_from": "the Materials Project"}, {"formula": "Co", "share_of_atoms": 0.083}, {"formula": "Mg", "share_of_atoms": 0.083}], "energy_above_that_mixture_meV_per_atom": -5}, "notes_on_the_results": {"notes": ["The relaxed crystal is itself among the listed phases, one from Alexandria."]}, "run_times": {"relaxation_and_ground_state": ["The learned potential PET-OMat, first guess at the structure, which DFT may not use (12 atoms): 8 s on 4 vCPUs (AMD EPYC).", "r²SCAN single point (12 atoms, 64 k-points, spin-polarised): 36 s on 4 vCPUs (AMD EPYC).", "r²SCAN single point (12 atoms, 320 k-points, spin-polarised, light settings): 29 s on 16 vCPUs (AMD EPYC).", "r²SCAN relaxation, 5 runs (spin-polarised): from 26 s (12 atoms, 243 k-points, 6 steps) to 1.7 min (24 atoms, 135 k-points, 5 steps) on 16 vCPUs (AMD EPYC), summing to 4.7 min.", "r²SCAN single point (12 atoms, 320 k-points, light settings): 16 s on 4 vCPUs (AMD EPYC).", "r²SCAN single point, 25 runs (spin-polarised): from 9 s (12 atoms, 320 k-points, light settings) to 89 s (24 atoms, 270 k-points) on 16 vCPUs, summing to 12 min.", "r²SCAN single point with band energies (12 atoms, 540 k-points, bands at 235 k-points, spin-polarised): 31 s on 16 vCPUs (AMD EPYC).", "Together these used 4.9 vCPU-hours."]}}